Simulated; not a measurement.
{"formula": "Ca2PdSi", "space_group": "Amm2", "property": "optical response and colour of a metal", "method": {"name": "r²SCAN", "program": "dft", "known_error": "In our tests on 21 metals, its reflectance near 633 nm missed the measured one by 4 percentage points in the median, but by 19 to 28 in copper, TiN and AuAl₂, and in an earlier test by 38 in VN."}, "notes": ["The spectrum is that of independent particles, without local fields or spin–orbit coupling. The free electrons' damping isn't calculated, but taken as 0.1 eV. The transitions between bands are smeared by 0.1 eV, and their lifetimes, which would smooth peaks and dips, are left out.", "The lowest plasmon is taken as the first energy at which ε₁ rises through zero with an ε₂ under 2, or under 5 if that zero is sharp. The strongest peak of energy loss can lie far higher. Over 8 eV ε₁ often grazes zero, so the plasmon can be many eV wide, and another zero could have counted. Its energy hasn't been tested against measurement."], "structure": {"cell": {"a": 4.338, "b": 4.575, "c": 9.992}, "sites": [["Ca", "2a", 0, 0, 0], ["Ca", "2b", 0.5, 0, 0.2899], ["Pd", "2a", 0, 0, 0.696], ["Si", "2b", 0.5, 0, 0.5969]], "relaxed_in": "r²SCAN", "starting_structure": "a calculated one from the Alexandria database"}, "values": {"unscreened_plasma_energy_of_free_electrons_eV": 3.85, "least_unscreened_plasma_energy_over_polarisations_eV": 2.1, "polarisation_of_plasmon_and_onset": "along a", "lowest_plasmon_eV": 11.88, "interband_onset_eV": null, "reflectance_percent": {"450 nm": 48, "550 nm": 54, "633 nm": 56, "650 nm": 56}, "permittivity_at_633_nm": {"ε1": -2.0, "ε2": 15}, "interband_ε2": {"0.5 eV": 9.6, "0.75 eV": 7.2, "1 eV": 7.5, "1.25 eV": 12, "1.5 eV": 17, "2 eV": 14, "3 eV": 9.2, "5 eV": 5.2}, "plasmonic_quality_−ε1/ε2_at_633_nm": 0.14, "colour_CIELAB": {"L*": 78, "a*": 1, "b*": 5, "C*": 5}, "sunlight_absorbed_by_an_opaque_piece_percent": 49, "daylight_through_a_10_nm_film_percent": 35, "width_of_hyperbolic_range_eV": 0.22, "absorption_of_a_small_sphere_in_water_um2_per_um3": {"400 to 700 nm": 25, "700 to 1350 nm": 4.8}, "mean_interband_ε2_from_800_to_2500_nm": 10}, "ground_state": {"method": "r²SCAN", "program": "dft", "energy_above_hull_meV_per_atom": 67, "magnetic_order": "none"}, "notes_on_the_results": {"notes": ["A reflectance is a flat surface's at normal incidence, and the colour is that of its mirror reflection in daylight. They and ε are means over polarisations. The film is free-standing, and the sunlight is AM1.5G. The sphere is far smaller than the wavelength, and a value for a range is a mean over photon energy.", "The crystal is so anisotropic that the film is calculated from the whole tensor of ε, and not from its mean. The film's value is the daylight that passes through flat grains which are much wider than the wavelength, averaged over all their orientations, for unpolarised light that falls face on. A single crystal 10 nm thick would pass 32 to 41%, depending on its orientation. A film whose grains are far smaller than its thickness would pass 35%, by Bruggeman's effective medium. We haven't tested either model of the grains against a measured film, and grains of a size between them can give a value outside both.", "The free electrons' plasma energy is 3.85 eV (5.9 along a, 2.3 along b and 2.1 along c). The plasmon is given for light polarised along a, where the crystal conducts best. That polarisation's ε₁ first rises through zero at 1.23 eV, but with an ε₂ of 22 that is too damped to count as a plasmon. The lowest zero that is sharp, or has little loss, is the plasmon at 11.88 eV. By axis, the lowest plasmons are: none under 8 eV (a zero at 1.23 eV is too damped) along a, 6.89 eV (a zero at 0.65 eV is too damped) along b and none under 8 eV (a zero at 0.60 eV is too damped) along c.", "Up to 8 eV, the mean ε₂ of the transitions between bands has local peaks of 19 at 1.6 eV and 10 at 2.8 eV. For light polarised along a, the ε₂ of the transitions between bands is already over 1 at 0.3 eV, the lowest energy that is looked at, so no onset is given. A clear window, in which it stays under 1 just above the plasmon, is looked for only where the plasmon lies under 5 eV.", "At 633 nm, by axis, ε is −15 + 13i along a, 0.81 + 14i along b and 8.5 + 17i along c. Depending on the polarisation, it reflects 74% along a, 47% along b and 46% along c, a contrast of 29 points by the unrounded values.", "The absorption of a small sphere of it in water has no strong, clear peak between 0.5 and 5 eV, but rises to 72 μm² per μm³ by 5 eV. The sphere's plasmon needs ε₁ near −3.5 and a small ε₂.", "From 0.83 eV to 1.05 eV the crystal is hyperbolic: ε₁ is negative for one polarisation and positive for another, and in both larger in size than ε₂. The loss matters least at 1.00 eV, where ε is −17 + 12i along a, 6.6 + 7.9i along b and 10 + 7.2i along c. Its lower end is set by the positive ε₁, and just beyond it ε is 7.3 + 7.5i along c. Its upper end is set by the negative ε₁, and just beyond it ε is −11 + 12i along a.", "The remaining notes are on the crystal's structure and ground state.", "Another structure of this formula, one from Alexandria in space group P2_1/m, lies 15 meV per atom below the crystal."]}, "run_times": {"this_property": ["r²SCAN single point with independent-particle optics (4 atoms, 600 k-points, 300-point k-mesh for the optics, 66 bands, k·p interpolation between the k-points): 66 s on 4 vCPUs (Intel Xeon)."]}}